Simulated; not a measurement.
{"formula": "Mg8In2Ga", "space_group": "Immm", "property": "electric field gradients and quadrupole couplings", "method": {"name": "r²SCAN", "program": "dft", "known_error": "In our tests on 74 crystals, 83 quadrupole couplings of various elements lay typically 10% from the measured ones, and within 25% four times in five, though small ones can be far off."}, "notes": ["The gradients are for atoms at rest. Vzz is the tensor's principal value of largest size. A coupling is the size of eQVzz/h, for the isotope's tabulated quadrupole moment Q (Stone, IAEA, INDC(NDS)-0833, 2021). A site's number counts its element's sites in the structure's order.", "Spin–orbit coupling is left out, which can move the gradients at and beside In. In our tests it moved some heavy elements' by next to nothing, and Bi's in Bi₂Se₃ by over half."], "caution": "Some of these results are doubtful; see the notes after them.", "structure": {"cell": {"a": 4.978, "b": 6.584, "c": 14.812}, "sites": [["Mg", "4g", 0, 0.2484, 0], ["Mg", "4i", 0, 0, 0.1812], ["Mg", "8l", 0, 0.2415, 0.3584], ["In", "4j", 0.5, 0, 0.3218], ["Ga", "2b", 0, 0.5, 0.5]], "relaxed_in": "r²SCAN", "starting_structure": "a calculated one from the Alexandria database"}, "values": {"sites": {"Mg1": {"Vzz_1e21_V_per_m2": -0.35, "asymmetry": 0.21, "isotope": "25Mg", "quadrupole_coupling_size_MHz": 1.69, "highest_NQR_line_MHz": 0.501}, "Mg2": {"Vzz_1e21_V_per_m2": -0.14, "asymmetry": 0.98, "isotope": "25Mg", "quadrupole_coupling_size_MHz": 0.658, "highest_NQR_line_MHz": 0.174}, "Mg3": {"Vzz_1e21_V_per_m2": 1.04, "asymmetry": 0.9, "isotope": "25Mg", "quadrupole_coupling_size_MHz": 5.02, "highest_NQR_line_MHz": 1.35}, "In": {"Vzz_1e21_V_per_m2": -2.13, "asymmetry": 0.4, "isotope": "115In", "quadrupole_coupling_size_MHz": 39.8, "highest_NQR_line_MHz": 6.55}, "Ga": {"Vzz_1e21_V_per_m2": 4.3, "asymmetry": 0.92, "Vzz_axis": "along a", "isotope": "69Ga", "quadrupole_coupling_size_MHz": 17.8, "highest_NQR_line_MHz": 10.1}}}, "ground_state": {"method": "r²SCAN", "program": "dft", "energy_above_hull_meV_per_atom": 31, "magnetic_order": "none"}, "notes_on_the_results": {"notes": ["By Löwdin's projections, Ga's p orbital along the axis of Vzz holds 1.30 electrons, and the two across it 1.35 each on average. These counts move charge from anions to cations, so they compare only between sites with like neighbours, and to about 0.03 electron. In our tests an imbalance of under 0.2 electron followed the gradient poorly.", "At Mg1, Mg2, Mg3 and In, a coarser mesh of k-points may change the gradient by up to a quarter, or by 0.04 × 10²¹ V/m² where it is small.", "Where the asymmetry is near 1, Vzz's sign and axis say little."]}, "run_times": {"this_property": ["r²SCAN single point with electric field gradients, 2 runs (11 atoms): 10 s (432 k-points) and 17 s (960 k-points) on 16 vCPUs (Intel Xeon).", "r²SCAN single point (11 atoms, 432 k-points): 10 s on 16 vCPUs (AMD EPYC).", "Together these used 9.9 vCPU-minutes."]}}